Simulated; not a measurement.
{"formula": "K3NaNp2O9", "space_group": "P-3m1", "property": "relaxed structure and formation energy", "method": {"name": "r²SCAN", "program": "dft", "known_error": "On compounds of Pa to Cm in our tests, with or without rVV10, it missed over 50 measured formation enthalpies by 0.07 to 0.08 eV per atom and 147 volumes by 2.2% on average."}, "notes": ["A learned potential took the relaxation's first steps, and DFT finished it. No distortion of lower symmetry was looked for, except any that an order of spins or orbitals brings, so the crystal may be unstable against one.", "The values with spin–orbit coupling rest on a further run, with no atom moved. All the others leave it out. With Pa to Cm we haven't tested the coupling's effect on the formation energy against measurement, and it can differ much between functionals and between programs.", "The hull is built from a list of measured and predicted phases of these elements, in the same method. Most of those were relaxed by a learned potential and then loosely by DFT, which in a few left the potential's cell as it was.", "In our tests the cohesive energies of Th to Cm missed by up to 1 eV per atom.", "A label such as K1 counts that element's sites, in the structure's order.", "The formation energy is relative to bcc K, bcc Na, α-Np and O₂ molecules.", "Our list of phases has no other structure of this formula, so none was compared.", "Neptunium has no stable isotope, so this crystal is radioactive.", "Where empty 5f levels set the gap, that in r²SCAN can be far narrower than a hybrid functional's, and we haven't tested it against measurement.", "With spin–orbit coupling a gap in r²SCAN is usually too narrow, so it needn't be nearer the real one than the gap without."], "values": {"formation_energy_eV_per_atom": -2.472, "energy_above_hull_meV_per_atom": 66, "cohesive_energy_eV_per_atom": 5.0, "band_gap_eV": 1.16, "gap_is_direct": true, "least_direct_gap_eV": 1.16, "density_g_per_cm3": 5.41, "volume_Å3_per_atom": 15.52, "magnetic_order": "none", "formation_energy_with_spin_orbit_eV_per_atom": -2.521, "band_gap_with_spin_orbit_eV": 0.67, "least_direct_gap_with_spin_orbit_eV": 0.67, "dimensions_of_bonding": 3, "is_polar": false, "nearest_neighbours_Å": {"Np–O": 1.92, "Na–O": 2.36, "K–O": 2.97}, "neighbours": {"K1": "12 O (6 at 2.98 and 6 at 3.01 Å) [KO₁₂ cuboctahedron]", "K2": "12 O (3 at 2.97, 6 at 3.03 and 3 at 3.13 Å) [KO₁₂ cuboctahedron]", "Na": "6 O at 2.36 Å [NaO₆ octahedron]", "Np": "6 O (3 at 1.92 and 3 at 2.12 Å) [NpO₆ octahedron, uneven bonds]", "O1": "2 Np at 2.12 Å (180° apart) and 4 K (2 at 3.01 and 2 at 3.13 Å)", "O2": "1 Np at 1.92 Å, 1 Na at 2.36 Å and 4 K (1 at 2.97, 1 at 2.98 and 2 at 3.03 Å)"}, "shortest_distances_of_other_pairs_Å": {"K–Np": 3.6, "K–Na": 3.64}, "lowest_mixture_of_other_formulas": [{"formula": "K4NaNp3O12", "space_group": "Im-3m", "share_of_atoms": 0.5, "formation_energy_eV_per_atom": -2.713, "structure_is_from": "Alexandria"}, {"formula": "K2NpO4", "space_group": "I4/mmm", "share_of_atoms": 0.35, "formation_energy_eV_per_atom": -2.722, "structure_is_from": "the Materials Project"}, {"formula": "Na5NpO6", "space_group": "C2/m", "share_of_atoms": 0.1, "formation_energy_eV_per_atom": -2.271, "structure_is_from": "the Materials Project"}, {"formula": "O2", "space_group": "C2/m", "share_of_atoms": 0.05, "formation_energy_eV_per_atom": -0.028, "structure_is_from": "the Materials Project"}], "energy_above_that_mixture_meV_per_atom": 66}, "structure": {"cell": {"a": 6.016, "c": 7.427}, "sites": [["K", "1a", 0, 0, 0], ["K", "2d", "1/3", "2/3", 0.3513], ["Na", "1b", 0, 0, 0.5], ["Np", "2d", "1/3", "2/3", 0.8361], ["O", "3e", 0.5, 0, 0], ["O", "6i", 0.1813, 0.8187, 0.6895]], "relaxed_in": "r²SCAN", "before_relaxation": {"source": "a calculated one from the Alexandria database", "space_group": "P-3m1", "cell": {"a": 6.1, "c": 7.531}, "sites": [["K", "1a", 0, 0, 0], ["K", "2d", "1/3", "2/3", 0.3526], ["Na", "1b", 0, 0, 0.5], ["Np", "2d", "1/3", "2/3", 0.8386], ["O", "3e", 0.5, 0, 0], ["O", "6i", 0.1822, 0.8178, 0.6917]]}}, "notes_on_the_results": {"notes": ["Through its 6 O, Na shares corners with 6 Np. Through its 6 O, Np shares corners with 3 Na and 3 Np (Np–O–Np 180°). That count leaves out K.", "No moments survive from a start with parallel spins.", "The band gap is direct, at A."]}, "run_times": {"relaxation_and_ground_state": ["The learned potential PET-OMat, first guess at the structure, which DFT may not use (15 atoms): 7 s on 4 vCPUs (Intel Xeon).", "r²SCAN single point, 3 runs (15 atoms): from 10 s (36 k-points) to 24 s (144 k-points) on 4 vCPUs (Intel Xeon), summing to 53 s.", "r²SCAN single point (15 atoms, 36 k-points, spin-polarised): 17 s on 16 vCPUs (Intel Xeon).", "r²SCAN relaxation (15 atoms, 36 k-points, 5 steps): 24 s on 4 vCPUs (Intel Xeon).", "r²SCAN single point with band energies, 2 runs (15 atoms, 36 k-points): 8 s (bands at 3 k-points) and 17 s (bands at 38 k-points) on 4 vCPUs (Intel Xeon).", "r²SCAN+SOC single point with band energies, 2 runs (15 atoms, 36 k-points): 24 s (bands at 8 k-points) and 2.3 min (with a search for the band edges over many further k-points) on 16 vCPUs (Intel Xeon).", "Together these used 55 vCPU-minutes."]}}